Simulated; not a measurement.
{"property": "adsorption energy", "adsorbate": "Br2", "adsorbate_name": "bromine", "adsorbate_formula": "Br2", "surface": "Ru(0001), with a full layer of H in fcc hollows", "series": ["Adsorption of the halogens on Ru(0001), with a full layer of H in fcc hollows, changing the halogen", "Adsorption of Br2 on Ru(0001), changing how the surface is ended"], "definition": "The energy of the slab with one adsorbate, less those of the relaxed clean slab and the free adsorbate, so that a negative one means binding. It has no zero-point, thermal or spin–orbit term.", "method": "Plane-wave PAW DFT, with a dipole correction and Gaussian smearing of 0.2 eV, extrapolated to none. r²SCAN+rVV10 relaxed the slabs at a cutoff of 570 eV with a shifted 2×2 mesh, and their energies are single points with a shifted 3×3 mesh. rev-vdW-DF2 and vdW-DF2 each relaxed the lowest structure and its references again, with no search of its own (so a looser form may be lower in it) and with the slab scaled to its own lattice, at 510 eV (570 for vdW-DF2). The free adsorbate is in a box, at Γ with 0.01 eV of smearing. The DFT code's cutoffs are the middle of a smooth edge, and its single points have its search for lower electronic states. The slab's runs have no spin.", "slab": "The slab was cut from the bulk crystal, with 4 atomic layers. The lowest 2 are held at the bulk's places. Its cell has 64 Ru and 16 H, and one adsorbate on one side, which is 0.99 per nm².", "search": "The learned potential PET-MAD with D3 and another learned potential proposed poses from 208 starts and 24 further moves. DFT took a few steps in 11 trials, and went on to relax 5. The search was for the whole molecule, and didn't look for its reactions, whose products may lie much lower. Starts were put in contact, so a barrier may lie between the gas and a structure here.", "known_errors": "This sort of face wasn't checked against measurements. On others r²SCAN+rVV10 mostly bound small adsorbates too strongly, with mean errors of 23% for atoms, radicals and CO on bare metals, 31% for other molecules there and 41% on bare conducting compounds. Against the RPA on its own structures, on Cu, Ru, Mo and TiN, r²SCAN+rVV10 bound molecules more strongly by 0.42 eV on average (44%, in 38 cases), and atoms and radicals by 0.45 eV (12%, in 17). rev-vdW-DF2 did so by 21% and 13%. In 70 random cases, two searches that were at least as thorough as this one differed by over 0.05 eV in five (by up to 1.2 eV, or about 50%), and in a sixth only one of them found a minimum with the molecule whole. So a lower structure is missed in a few per cent or more. In 25 cases, 1.3 to 2 times the area moved the energy by 0.02 eV on average (1%), and 0.19 at most. On ten metallic faces two more held layers moved CO's and O's energies by 0.06 eV on average (2%), and by 0.13 at most.", "adsorption_energy_eV": {"r²SCAN+rVV10": -0.44, "rev-vdW-DF2": -0.4, "vdW-DF2": -0.36}, "agreement": "The 3 functionals agree on the sign. They span 0.08 eV, or 18% of r²SCAN+rVV10's value.", "lower_product_from_another_start": {"about": "So in r²SCAN+rVV10 the whole adsorbate is at best metastable. The barrier to this wasn't calculated and may be high, and other products may lie lower.", "binding": "It is split into 2 × Br (bonded to the surface's Ru). Within the adsorbate 1 Br–Br bond opened. Within the slab 3 Ru–H bonds opened and 1 Ru–H bond formed.", "energy_from_the_same_zero_eV": {"r²SCAN+rVV10": -1.9, "rev-vdW-DF2": -1.66, "vdW-DF2": -1.23}}, "in_r²SCAN+rVV10": {"geometry": {"about": "A bond here is a distance within 0.4 Å of the sum of two covalent radii, or 0.3 Å with H, and a partial one within about 0.7 Å.", "binding": "Its Br is near enough to the surface's Ru for a long or partial bond.", "bonds_to_the_surface": {"adsorbate Br to surface Ru (which had 3 H among its neighbours)": {"ang": [3.34], "bond_index_ICOBI": [null]}}, "height_of_its_lowest_Br_over_the_outermost_Ru_ang": 3.16, "its_most_changed_bonds_free_and_adsorbed_ang": {"Br–Br": [[2.287, 2.375]]}, "largest_move_in_the_slab_but_for_H_ang": {"Ru": 0.02}, "shortest_distance_to_its_periodic_images_ang": 10.77}, "parts_of_the_energy_eV": {"straining_the_slab": 0.01, "straining_the_adsorbate": 0.05, "joining_the_two_in_those_shapes": -0.5}, "rVV10's_term_within_the_whole_eV": -0.21, "bader_charges_e": {"net_on_the_adsorbate's_atoms": -0.15, "at_its_closest_bonds_before_and_after": {"adsorbate Br": [0.0, -0.05], "surface Ru (which had 3 H among its neighbours)": [0.21, 0.22]}}, "dipole_of_the_free_adsorbate_debye": 0.0, "work_function_clean_and_covered_eV": [5.08, 5.67], "d_band_centre_of_the_clean_site_from_the_fermi_level_eV": {"Ru": -1.82}, "vibrations": {"about": "Harmonic and unscaled. The slab is fixed. Modes against the surface are rough, and those under 100 cm⁻¹ aren't listed.", "free_per_cm": [325], "adsorbed_per_cm": [235], "change_of_zero_point_energy_on_adsorption_eV": 0.0}, "other_relaxed_structures": [{"binding": "No atom of it is within bonding distance of the surface, and it has no ordinary hydrogen bond.", "energy_from_the_same_zero_eV": -0.43}], "structure": {"about": "In Å, from the slab's nearest atom, with z along the outward normal.", "cell_ang": [[10.788, 0.0, 0.0], [-5.394, 9.343, 0.0], [0.0, 0.0, 24.0]], "adsorbate": ["Br 0.90 0.01 4.52", "Br 0.62 -0.04 2.16"], "nearest_atoms_of_the_slab": ["H 0.00 0.00 0.00", "H 2.76 0.00 0.02", "H 1.39 -2.36 0.03", "H 1.38 2.36 0.03", "Ru 1.38 0.78 -0.99", "Ru 0.02 -1.57 -1.00", "H -1.33 -2.34 0.04", "H -1.32 2.35 0.04", "Ru -1.34 0.79 -1.01", "H -2.68 -0.01 0.04"]}}, "as_the_other_functionals_relaxed_it": {"rev-vdW-DF2": {"lattice_longer_by_percent": 0.5, "distance_from_its_Br_to_Ru_ang": 3.31}, "vdW-DF2": {"lattice_longer_by_percent": 3.6, "binding": "No atom of it is within bonding distance of the surface, and it has no ordinary hydrogen bond.", "distance_from_its_Br_to_Ru_ang": 3.53}}, "orbital_levels_from_the_vacuum_eV": {"about": "An empty level within 1.2 eV of the vacuum is left out.", "r²SCAN+rVV10": {"free_adsorbate": {"highest_filled": -7.11, "lowest_empty": -4.46}}}, "runs_below": "They are those on the slab with its adsorbate, and any that ran out of memory. The references' had like inputs, and are left out with their warnings. The first steps were stopped after six on purpose, which the DFT code can call a failure.", "run_times": ["relaxations with a learned potential, and not DFT (82 atoms): 7 s on one shared H100.", "search for poses with the learned potential PET-MAD-S 1.6.0 and D3 (82 atoms): 663 s on 16 vCPUs (AMD EPYC).", "r²SCAN+rVV10 first steps from several poses in the DFT code, 4 runs (82 atoms): 188 to 1,378 s each on 8 vCPUs (AMD EPYC, Intel Xeon).", "r²SCAN+rVV10 relaxation, 3 runs (82 atoms): 52 to 234 s each on 8 vCPUs (AMD EPYC).", "r²SCAN+rVV10 forces at displaced structures, for vibrations, in the DFT code, 2 runs (82 atoms): 578 to 893 s each on 8 vCPUs (AMD EPYC, Intel Xeon).", "r²SCAN+rVV10 single point, 4 runs (82 atoms): 246 to 564 s each on 8 vCPUs (AMD EPYC).", "rev-vdW-DF2 relaxation, 2 runs (82 atoms): 84 to 107 s each on 8 vCPUs (AMD EPYC).", "rev-vdW-DF2 single point, 2 runs (82 atoms): 161 to 236 s each on 8 vCPUs (Intel Xeon).", "vdW-DF2 relaxation, 2 runs (82 atoms): 150 to 320 s each on 8 vCPUs (AMD EPYC, Intel Xeon).", "vdW-DF2 single point, 2 runs (82 atoms): 106 to 244 s each on 8 vCPUs (AMD EPYC, Intel Xeon)."]}